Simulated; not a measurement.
{"material": "amorphous Ta₀.₈Zr₀.₂O₂.₄ on InAs", "family": "amorphous insulators on silicon, germanium and other cubic channels", "design": {"channel": "InAs", "host": "Ta", "guest": "Zr", "share": 0.2, "nitrogen": 0}, "what": "one periodic stack of amorphous Ta₀.₈Zr₀.₂O₂.₄ and InAs(001), with two interfaces", "formula": "In48Ta36Zr9As40O120", "method": "A stack is periodic, with two abrupt interfaces on InAs(001), and has no native oxide, interlayer, hydrogen or fixed charge. Both of the channel's faces end in In. The insulator has just enough extra anions to take the electrons of the faces' cut bonds. The insulator was melted and quenched between the faces by the learned potential PET-MAD, with every mass set to 25 u, under restraints that keep the channel whole, its back bonds free of anions, the anions apart and the film unpolarised. Then r²SCAN relaxed it for up to about eight steps at one k-point, with the channel's inner planes held, and lined up the two sides by the potentials at their atoms. The insulator's edges are medians over 6 cells of the glass alone, which PET-MAD quenched and r²SCAN relaxed. They are from PBE0 with 1/ε∞ of exact exchange, in one snapshot of PET-MAD's zero-point and 300 K vibrations. The channel's edges are HSE06's at r²SCAN's lattice, with the valence edge raised as spin–orbit coupling raises r²SCAN's. The code is our DFT code, but for the channel's lattice and spin–orbit shift and the glass's ε∞, which are VASP's.", "check_against_measurements": {"summary": "This method failed its check, against internal photoemission from one group on 12 channels and photoemission from seven groups on silicon. Between channels, a change in the insulator's conduction edge over the channel's valence edge was 0.68 eV off (root mean square), where 0.5 was allowed and predicting no change gives 0.70. A change of insulator was 0.69 eV off for electrons, against 0.64, and 0.87 for holes, against 0.92. Without silica, both were about twice as far off as predicting no change. Against internal photoemission, the conduction edges of insulators other than silica lay 0.5 eV too low on silicon, on average, and 0.5 eV too high on germanium. Barriers for holes were 0.7 eV too high on average, and Al₂O₃'s and HfO₂'s on silicon 0.9 to 2.3 eV too high. Nine of the alloy channels weren't compared, SiGe among them. The channel's gap, which the barrier for electrons subtracts, is unchecked, as are the density, the permittivity and the bonds.", "properties": {}}, "caveats": ["The potential feels no long-range field, and it sets where the ions near the interface end up, and so the interface's dipole. Melting eight pairs again in r²SCAN moved their mean barriers by up to 0.7 eV, and the standard errors leave that out.", "A stack has a gap if r²SCAN gives it over 0.3 eV at its one k-point. The others are averaged in, and the mean is unsound if they are the majority.", "By our own rule, a cell is partly crystallised if its cations' strongest Bragg peak is over half a perfect crystal's. Glassy ones have 0.15 to 0.4 of it, and some lie between.", "The hybrid's gaps of these glasses can miss those of real films by about 2 eV either way. Silica's is 9.9 eV against a measured 8.9 (Afanas'ev and Stesmans, 2000)."], "this_stack": {"electron_barrier_ev": 2.805, "hole_barrier_ev": 2.521, "r2scan_gap_at_one_k_point_ev": 1.254}, "mean_of_all_stacks": {"electron_barrier_ev": 2.699, "hole_barrier_ev": 2.628, "percent_with_a_gap": 100.0}, "partly_crystallised": false, "strongest_bragg_peak_of_the_cations": 0.163, "mean_atom_of_the_channel_faces": {"bonds_to_insulator_anions": 2.375, "bonds_to_insulator_cations": 0.062, "bonds_along_the_face": 0.0, "share_with_under_four_bonds": 0.0}, "largest_force_left_ev_angstrom": 0.245, "quench_ps": 13.8, "structure_from_learned_potential": {"lattice_angstrom": [[12.219, 0.0, 0.0], [0.0, 12.219, 0.0], [0.0, 0.0, 33.762]], "sites_fractional": [["In", 0.0153, 0.0095, 0.4447], ["In", 0.2372, 0.2536, 0.4609], ["In", 0.9785, 0.4822, 0.4591], ["In", 0.2946, 0.7685, 0.4538], ["In", 0.4854, 0.9983, 0.4457], ["In", 0.7019, 0.2041, 0.4561], ["In", 0.4829, 0.5206, 0.4427], ["In", 0.7064, 0.7334, 0.4443], ["As", 0.1199, 0.3787, 0.4121], ["As", 0.363, 0.1384, 0.4091], ["As", 0.1351, 0.866, 0.4078], ["As", 0.3618, 0.6349, 0.3967], ["As", 0.6192, 0.367, 0.4104], ["As", 0.8644, 0.1255, 0.4095], ["As", 0.6145, 0.8799, 0.4], ["As", 0.8691, 0.6207, 0.4108], ["In", 0.9982, 0.2513, 0.3639], ["In", 0.2492, 0.0002, 0.3625], ["In", 0.9992, 0.7463, 0.3638], ["In", 0.2395, 0.492, 0.3606], ["In", 0.4984, 0.2504, 0.3624], ["In", 0.7533, 0.0021, 0.36], ["In", 0.4988, 0.7491, 0.3565], ["In", 0.7475, 0.4923, 0.3638], ["As", 0.125, 0.125, 0.3167], ["As", 0.375, 0.375, 0.3167], ["As", 0.125, 0.625, 0.3167], ["As", 0.375, 0.875, 0.3167], ["As", 0.625, 0.125, 0.3167], ["As", 0.875, 0.375, 0.3167], ["As", 0.625, 0.625, 0.3167], ["As", 0.875, 0.875, 0.3167], ["In", 0.0, 0.0, 0.2714], ["In", 0.25, 0.25, 0.2714], ["In", 0.0, 0.5, 0.2714], ["In", 0.25, 0.75, 0.2714], ["In", 0.5, 0.0, 0.2714], ["In", 0.75, 0.25, 0.2714], ["In", 0.5, 0.5, 0.2714], ["In", 0.75, 0.75, 0.2714], ["As", 0.125, 0.375, 0.2262], ["As", 0.375, 0.125, 0.2262], ["As", 0.125, 0.875, 0.2262], ["As", 0.375, 0.625, 0.2262], ["As", 0.625, 0.375, 0.2262], ["As", 0.875, 0.125, 0.2262], ["As", 0.625, 0.875, 0.2262], ["As", 0.875, 0.625, 0.2262], ["In", 0.0, 0.25, 0.181], ["In", 0.25, 0.0, 0.181], ["In", 0.0, 0.75, 0.181], ["In", 0.25, 0.5, 0.181], ["In", 0.5, 0.25, 0.181], ["In", 0.75, 0.0, 0.181], ["In", 0.5, 0.75, 0.181], ["In", 0.75, 0.5, 0.181], ["As", 0.125, 0.125, 0.1357], ["As", 0.375, 0.375, 0.1357], ["As", 0.125, 0.625, 0.1357], ["As", 0.375, 0.875, 0.1357], ["As", 0.625, 0.125, 0.1357], ["As", 0.875, 0.375, 0.1357], ["As", 0.625, 0.625, 0.1357], ["As", 0.875, 0.875, 0.1357], ["In", 0.9837, 0.016, 0.0896], ["In", 0.2396, 0.2583, 0.0904], ["In", 0.997, 0.5058, 0.0861], ["In", 0.2445, 0.7505, 0.0906], ["In", 0.4938, 0.0081, 0.0942], ["In", 0.742, 0.2586, 0.09], ["In", 0.4964, 0.5048, 0.0889], ["In", 0.7524, 0.7484, 0.0912], ["As", 0.1267, 0.3777, 0.0387], ["As", 0.3833, 0.1422, 0.0486], ["As", 0.1139, 0.8828, 0.0496], ["As", 0.3698, 0.63, 0.0432], ["As", 0.6277, 0.3903, 0.0407], ["As", 0.856, 0.1415, 0.0405], ["As", 0.6283, 0.8919, 0.0536], ["As", 0.8749, 0.6443, 0.0397], ["In", 0.9616, 0.2909, 0.9934], ["In", 0.2534, 0.0087, 0.0138], ["In", 0.9971, 0.792, 0.9917], ["In", 0.2838, 0.4855, 0.991], ["In", 0.5051, 0.2576, 0.9986], ["In", 0.7038, 0.0268, 0.9962], ["In", 0.5034, 0.7773, 0.0075], ["In", 0.7379, 0.5331, 0.9921], ["O", 0.0291, 0.9386, 0.5017], ["O", 0.5074, 0.5498, 0.6374], ["O", 0.1191, 0.1265, 0.4737], ["O", 0.2709, 0.8603, 0.5875], ["Ta", 0.8492, 0.1316, 0.8289], ["Ta", 0.3876, 0.175, 0.6387], ["O", 0.3068, 0.2026, 0.8991], ["O", 0.6412, 0.8369, 0.7827], ["Ta", 0.6458, 0.1519, 0.9074], ["O", 0.891, 0.5985, 0.6924], ["O", 0.6158, 0.6068, 0.469], ["O", 0.9089, 0.92, 0.9677], ["O", 0.9972, 0.186, 0.8214], ["O", 0.6922, 0.4312, 0.8506], ["O", 0.0985, 0.4435, 0.7278], ["O", 0.2653, 0.2909, 0.5209], ["O", 0.1916, 0.3027, 0.8282], ["O", 0.6215, 0.0246, 0.7481], ["O", 0.7533, 0.8128, 0.896], ["O", 0.4023, 0.6521, 0.4855], ["O", 0.9453, 0.1625, 0.9527], ["O", 0.8869, 0.0478, 0.8732], ["Zr", 0.213, 0.7435, 0.6221], ["Ta", 0.918, 0.0306, 0.9293], ["Ta", 0.6529, 0.9535, 0.5253], ["O", 0.7082, 0.1545, 0.8548], ["Zr", 0.1745, 0.3169, 0.581], ["O", 0.3167, 0.6181, 0.6018], ["Ta", 0.6415, 0.5549, 0.6094], ["O", 0.1416, 0.8324, 0.9571], ["O", 0.5268, 0.2489, 0.8988], ["Ta", 0.1001, 0.0714, 0.5292], ["O", 0.8605, 0.3152, 0.846], ["O", 0.8448, 0.7982, 0.7567], ["O", 0.1143, 0.6037, 0.8904], ["O", 0.4935, 0.4638, 0.8872], ["Zr", 0.8276, 0.6179, 0.7479], ["O", 0.309, 0.7437, 0.6705], ["O", 0.6514, 0.6305, 0.5622], ["O", 0.6834, 0.5027, 0.9328], ["O", 0.3169, 0.4097, 0.5829], ["O", 0.8593, 0.5794, 0.8925], ["O", 0.4104, 0.3311, 0.6461], ["Ta", 0.2653, 0.5888, 0.8923], ["O", 0.0658, 0.0084, 0.9112], ["Ta", 0.3054, 0.641, 0.5402], ["O", 0.9834, 0.5904, 0.5051], ["O", 0.255, 0.5167, 0.5167], ["O", 0.856, 0.9623, 0.5943], ["O", 0.1471, 0.3399, 0.6366], ["O", 0.0581, 0.9149, 0.7968], ["O", 0.9856, 0.4127, 0.891], ["O", 0.3659, 0.8779, 0.98], ["Ta", 0.5779, 0.0263, 0.6043], ["O", 0.9983, 0.6387, 0.7555], ["O", 0.8975, 0.4331, 0.9592], ["Ta", 0.2729, 0.8598, 0.9354], ["O", 0.5453, 0.1864, 0.6079], ["O", 0.7971, 0.2193, 0.7814], ["O", 0.969, 0.6632, 0.9537], ["O", 0.0683, 0.2218, 0.7007], ["Ta", 0.3676, 0.479, 0.6321], ["O", 0.3802, 0.9033, 0.4788], ["O", 0.1528, 0.6656, 0.5671], ["O", 0.2771, 0.4859, 0.6743], ["O", 0.3186, 0.6189, 0.8422], ["O", 0.4585, 0.9152, 0.7035], ["O", 0.4499, 0.5405, 0.5438], ["Ta", 0.1156, 0.0826, 0.6871], ["Ta", 0.0149, 0.5368, 0.9299], ["O", 0.2323, 0.8092, 0.7477], ["O", 0.0944, 0.2294, 0.8937], ["Ta", 0.7491, 0.931, 0.7571], ["O", 0.3929, 0.3504, 0.9603], ["O", 0.7995, 0.9174, 0.5164], ["O", 0.6137, 0.8206, 0.496], ["O", 0.2462, 0.0265, 0.5317], ["Ta", 0.2003, 0.9658, 0.7843], ["Ta", 0.9319, 0.9045, 0.5494], ["O", 0.7416, 0.2565, 0.512], ["O", 0.6623, 0.0917, 0.558], ["O", 0.8546, 0.8149, 0.6525], ["Zr", 0.5466, 0.6767, 0.5194], ["O", 0.6209, 0.0571, 0.4788], ["O", 0.5955, 0.1437, 0.967], ["Ta", 0.7607, 0.3553, 0.8003], ["Ta", 0.9056, 0.6681, 0.6448], ["O", 0.1242, 0.687, 0.8098], ["O", 0.826, 0.0054, 0.7959], ["O", 0.0558, 0.9825, 0.5723], ["O", 0.3981, 0.3947, 0.4706], ["O", 0.3234, 0.995, 0.7467], ["O", 0.0616, 0.2135, 0.5532], ["O", 0.9152, 0.5748, 0.5995], ["O", 0.8035, 0.9695, 0.707], ["Ta", 0.4741, 0.0561, 0.7352], ["O", 0.9511, 0.7609, 0.5597], ["O", 0.9379, 0.3497, 0.4936], ["O", 0.5135, 0.5459, 0.8055], ["Ta", 0.0476, 0.3139, 0.8481], ["Ta", 0.8977, 0.2474, 0.5323], ["O", 0.4762, 0.9826, 0.546], ["O", 0.3685, 0.5767, 0.9399], ["O", 0.19, 0.1217, 0.9711], ["Ta", 0.3098, 0.2369, 0.7974], ["O", 0.6667, 0.4104, 0.5983], ["O", 0.6566, 0.681, 0.8421], ["O", 0.2472, 0.7742, 0.5136], ["O", 0.2735, 0.2942, 0.7495], ["Ta", 0.5369, 0.4224, 0.8327], ["O", 0.2684, 0.8609, 0.8188], ["O", 0.2902, 0.1906, 0.5976], ["Zr", 0.1872, 0.3375, 0.6943], ["O", 0.0484, 0.4462, 0.812], ["Ta", 0.3115, 0.8685, 0.7026], ["O", 0.2779, 0.9907, 0.907], ["Ta", 0.1782, 0.1146, 0.9171], ["O", 0.2751, 0.432, 0.8916], ["Zr", 0.8059, 0.406, 0.9002], ["O", 0.7493, 0.0343, 0.933], ["O", 0.2549, 0.1645, 0.6745], ["O", 0.7412, 0.626, 0.6399], ["O", 0.9821, 0.0331, 0.6604], ["O", 0.8235, 0.2665, 0.5798], ["Zr", 0.9838, 0.7721, 0.7989], ["O", 0.5697, 0.0061, 0.8928], ["O", 0.5342, 0.75, 0.9081], ["Ta", 0.8106, 0.6944, 0.8612], ["O", 0.2143, 0.9474, 0.6713], ["Ta", 0.021, 0.5888, 0.5579], ["O", 0.9283, 0.7905, 0.8539], ["O", 0.7473, 0.2668, 0.9206], ["O", 0.6921, 0.0216, 0.6419], ["Ta", 0.1039, 0.5348, 0.7711], ["O", 0.3, 0.7451, 0.9024], ["O", 0.0735, 0.4474, 0.5637], ["O", 0.6616, 0.6357, 0.751], ["Ta", 0.2808, 0.7137, 0.7965], ["O", 0.5164, 0.3221, 0.5381], ["O", 0.85, 0.6434, 0.8096], ["O", 0.4344, 0.1526, 0.7784], ["O", 0.6082, 0.341, 0.791], ["O", 0.4341, 0.7345, 0.7823], ["Ta", 0.5828, 0.6967, 0.7924], ["O", 0.2332, 0.1001, 0.8086], ["O", 0.4688, 0.1479, 0.6933], ["O", 0.6144, 0.8836, 0.968], ["Ta", 0.3882, 0.3278, 0.9034], ["Ta", 0.386, 0.3978, 0.5262], ["O", 0.4317, 0.762, 0.5499], ["O", 0.5812, 0.6359, 0.982], ["Zr", 0.5368, 0.5925, 0.9278], ["O", 0.116, 0.0263, 0.7368], ["O", 0.1387, 0.4996, 0.9579], ["O", 0.8144, 0.4574, 0.7653], ["Ta", 0.8422, 0.9667, 0.6508], ["O", 0.6346, 0.8941, 0.5772], ["O", 0.4382, 0.0215, 0.628], ["O", 0.0563, 0.7097, 0.6411], ["O", 0.9202, 0.1032, 0.5181], ["Ta", 0.6233, 0.8753, 0.9138], ["Ta", 0.3457, 0.9022, 0.5391], ["O", 0.2519, 0.5806, 0.7656], ["Zr", 0.6526, 0.265, 0.5671], ["O", 0.4088, 0.3264, 0.8341]]}, "structure_after_r2scan": {"lattice_angstrom": [[12.219, 0.0, 0.0], [0.0, 12.219, 0.0], [0.0, 0.0, 33.762]], "sites_fractional": [["In", 0.017, 0.0054, 0.4468], ["In", 0.2416, 0.2477, 0.4628], ["In", 0.9841, 0.4811, 0.4601], ["In", 0.2984, 0.7547, 0.4516], ["In", 0.4903, 0.9979, 0.4501], ["In", 0.7113, 0.2037, 0.4585], ["In", 0.4902, 0.5174, 0.4432], ["In", 0.7136, 0.7367, 0.4465], ["As", 0.1241, 0.3749, 0.4133], ["As", 0.3683, 0.1359, 0.4108], ["As", 0.1356, 0.8625, 0.4088], ["As", 0.3684, 0.6266, 0.3954], ["As", 0.6264, 0.3647, 0.4115], ["As", 0.8685, 0.123, 0.4107], ["As", 0.617, 0.8804, 0.4023], ["As", 0.8737, 0.6216, 0.4123], ["In", 0.9991, 0.2508, 0.3647], ["In", 0.2498, 0.9997, 0.364], ["In", 0.0001, 0.748, 0.3638], ["In", 0.2381, 0.4891, 0.3607], ["In", 0.5003, 0.2514, 0.3635], ["In", 0.7534, 0.0021, 0.361], ["In", 0.5017, 0.7522, 0.3574], ["In", 0.7495, 0.4943, 0.3647], ["As", 0.125, 0.125, 0.3167], ["As", 0.375, 0.375, 0.3167], ["As", 0.125, 0.625, 0.3167], ["As", 0.375, 0.875, 0.3167], ["As", 0.625, 0.125, 0.3167], ["As", 0.875, 0.375, 0.3167], ["As", 0.625, 0.625, 0.3167], ["As", 0.875, 0.875, 0.3167], ["In", 0.0, 0.0, 0.2714], ["In", 0.25, 0.25, 0.2714], ["In", 0.0, 0.5, 0.2714], ["In", 0.25, 0.75, 0.2714], ["In", 0.5, 0.0, 0.2714], ["In", 0.75, 0.25, 0.2714], ["In", 0.5, 0.5, 0.2714], ["In", 0.75, 0.75, 0.2714], ["As", 0.125, 0.375, 0.2262], ["As", 0.375, 0.125, 0.2262], ["As", 0.125, 0.875, 0.2262], ["As", 0.375, 0.625, 0.2262], ["As", 0.625, 0.375, 0.2262], ["As", 0.875, 0.125, 0.2262], ["As", 0.625, 0.875, 0.2262], ["As", 0.875, 0.625, 0.2262], ["In", 0.0, 0.25, 0.181], ["In", 0.25, 0.0, 0.181], ["In", 0.0, 0.75, 0.181], ["In", 0.25, 0.5, 0.181], ["In", 0.5, 0.25, 0.181], ["In", 0.75, 0.0, 0.181], ["In", 0.5, 0.75, 0.181], ["In", 0.75, 0.5, 0.181], ["As", 0.125, 0.125, 0.1357], ["As", 0.375, 0.375, 0.1357], ["As", 0.125, 0.625, 0.1357], ["As", 0.375, 0.875, 0.1357], ["As", 0.625, 0.125, 0.1357], ["As", 0.875, 0.375, 0.1357], ["As", 0.625, 0.625, 0.1357], ["As", 0.875, 0.875, 0.1357], ["In", 0.9804, 0.0186, 0.0918], ["In", 0.2458, 0.2545, 0.0891], ["In", 0.0037, 0.5003, 0.0854], ["In", 0.2555, 0.742, 0.0906], ["In", 0.4993, 0.0008, 0.0933], ["In", 0.7461, 0.2552, 0.0893], ["In", 0.5023, 0.4989, 0.0889], ["In", 0.7602, 0.7411, 0.0909], ["As", 0.1436, 0.3828, 0.0372], ["As", 0.3846, 0.1283, 0.0468], ["As", 0.1107, 0.8766, 0.0578], ["As", 0.3883, 0.6292, 0.0418], ["As", 0.6331, 0.3841, 0.0397], ["As", 0.8676, 0.1408, 0.0402], ["As", 0.6423, 0.8898, 0.0542], ["As", 0.8828, 0.6359, 0.0384], ["In", 0.9867, 0.2845, 0.9939], ["In", 0.2306, 0.0077, 0.0157], ["In", 0.0216, 0.7841, 0.9957], ["In", 0.3199, 0.481, 0.9886], ["In", 0.5177, 0.2394, 0.9991], ["In", 0.7262, 0.0161, 0.996], ["In", 0.541, 0.7604, 0.0061], ["In", 0.7491, 0.5224, 0.9902], ["O", 0.0316, 0.9337, 0.5038], ["O", 0.5182, 0.5421, 0.6403], ["O", 0.1246, 0.12, 0.4747], ["O", 0.2821, 0.8536, 0.5857], ["Ta", 0.8819, 0.1175, 0.8303], ["Ta", 0.4077, 0.1704, 0.6406], ["O", 0.3401, 0.1897, 0.8984], ["O", 0.687, 0.8124, 0.7992], ["Ta", 0.677, 0.1442, 0.9088], ["O", 0.9128, 0.5838, 0.6937], ["O", 0.6245, 0.6048, 0.4691], ["O", 0.9385, 0.9093, 0.9685], ["O", 0.0294, 0.1699, 0.8214], ["O", 0.7236, 0.4086, 0.8495], ["O", 0.1388, 0.4268, 0.7312], ["O", 0.2772, 0.2848, 0.5226], ["O", 0.2209, 0.2865, 0.826], ["O", 0.6408, 0.9839, 0.752], ["O", 0.7708, 0.799, 0.8946], ["O", 0.4101, 0.6444, 0.4857], ["O", 0.982, 0.1517, 0.9553], ["O", 0.921, 0.0368, 0.8752], ["Zr", 0.2254, 0.7419, 0.6225], ["Ta", 0.9507, 0.0219, 0.9312], ["Ta", 0.6498, 0.955, 0.5281], ["O", 0.7423, 0.1455, 0.8567], ["Zr", 0.1879, 0.3112, 0.5825], ["O", 0.3291, 0.6127, 0.6014], ["Ta", 0.6523, 0.5574, 0.6122], ["O", 0.1949, 0.8728, 0.9752], ["O", 0.5585, 0.24, 0.8989], ["Ta", 0.1062, 0.0646, 0.5305], ["O", 0.8938, 0.2992, 0.8455], ["O", 0.8742, 0.7784, 0.7595], ["O", 0.1282, 0.577, 0.8839], ["O", 0.525, 0.4465, 0.8851], ["Zr", 0.8538, 0.6007, 0.7496], ["O", 0.3278, 0.7285, 0.6693], ["O", 0.6553, 0.6372, 0.566], ["O", 0.7125, 0.4914, 0.9298], ["O", 0.3335, 0.4017, 0.5856], ["O", 0.8957, 0.5696, 0.8967], ["O", 0.4021, 0.3271, 0.6555], ["Ta", 0.2792, 0.5716, 0.896], ["O", 0.0992, 0.9943, 0.9133], ["Ta", 0.3154, 0.6345, 0.5405], ["O", 0.9956, 0.5813, 0.5085], ["O", 0.2655, 0.5079, 0.5191], ["O", 0.8675, 0.95, 0.6004], ["O", 0.1642, 0.3192, 0.6387], ["O", 0.0871, 0.8949, 0.7988], ["O", 0.0135, 0.3928, 0.8924], ["O", 0.4259, 0.8428, 0.9719], ["Ta", 0.611, 0.0346, 0.6128], ["O", 0.0237, 0.619, 0.7589], ["O", 0.931, 0.4284, 0.9595], ["Ta", 0.3072, 0.8516, 0.9394], ["O", 0.5702, 0.1954, 0.6154], ["O", 0.8293, 0.1991, 0.7817], ["O", 0.0242, 0.656, 0.9565], ["O", 0.1053, 0.209, 0.7053], ["Ta", 0.3759, 0.4786, 0.6336], ["O", 0.3754, 0.8935, 0.474], ["O", 0.1653, 0.6637, 0.5679], ["O", 0.2792, 0.4907, 0.6734], ["O", 0.3485, 0.6221, 0.85], ["O", 0.48, 0.8963, 0.702], ["O", 0.4615, 0.5343, 0.5445], ["Ta", 0.1409, 0.0688, 0.6903], ["Ta", 0.0437, 0.5272, 0.9291], ["O", 0.2666, 0.7892, 0.75], ["O", 0.1275, 0.2145, 0.8927], ["Ta", 0.7759, 0.9075, 0.7633], ["O", 0.4149, 0.3391, 0.9599], ["O", 0.8012, 0.9167, 0.5227], ["O", 0.6271, 0.816, 0.4987], ["O", 0.2531, 0.0198, 0.532], ["Ta", 0.2288, 0.948, 0.7856], ["Ta", 0.9352, 0.8989, 0.5528], ["O", 0.7536, 0.2581, 0.5141], ["O", 0.6685, 0.0938, 0.5617], ["O", 0.8759, 0.8052, 0.6581], ["Zr", 0.5558, 0.6706, 0.5199], ["O", 0.6325, 0.0573, 0.4809], ["O", 0.6182, 0.1338, 0.9678], ["Ta", 0.7925, 0.3365, 0.7995], ["Ta", 0.9192, 0.6583, 0.6469], ["O", 0.1556, 0.6738, 0.811], ["O", 0.854, 0.9875, 0.7996], ["O", 0.062, 0.9789, 0.574], ["O", 0.4111, 0.3894, 0.4724], ["O", 0.3469, 0.9794, 0.7459], ["O", 0.0741, 0.2089, 0.5546], ["O", 0.9212, 0.5674, 0.6004], ["O", 0.8317, 0.9524, 0.7137], ["Ta", 0.4991, 0.034, 0.7357], ["O", 0.9594, 0.7551, 0.5622], ["O", 0.9516, 0.3472, 0.4951], ["O", 0.539, 0.5247, 0.8054], ["Ta", 0.0783, 0.2989, 0.8478], ["Ta", 0.9102, 0.2461, 0.534], ["O", 0.4837, 0.9698, 0.5322], ["O", 0.4052, 0.5642, 0.9367], ["O", 0.2134, 0.1259, 0.9704], ["Ta", 0.3406, 0.2178, 0.7972], ["O", 0.683, 0.4162, 0.5983], ["O", 0.6733, 0.6403, 0.8532], ["O", 0.2535, 0.7664, 0.5124], ["O", 0.3111, 0.275, 0.7488], ["Ta", 0.5675, 0.4, 0.8312], ["O", 0.298, 0.8479, 0.8211], ["O", 0.316, 0.1872, 0.5987], ["Zr", 0.2261, 0.3243, 0.694], ["O", 0.0782, 0.4342, 0.8139], ["Ta", 0.3336, 0.8496, 0.7027], ["O", 0.3155, 0.9797, 0.9093], ["Ta", 0.2116, 0.1025, 0.9169], ["O", 0.3061, 0.417, 0.8879], ["Zr", 0.837, 0.3924, 0.8998], ["O", 0.7841, 0.0351, 0.9352], ["O", 0.282, 0.1427, 0.6755], ["O", 0.753, 0.6256, 0.6435], ["O", 0.005, 0.025, 0.6642], ["O", 0.8379, 0.2642, 0.5819], ["Zr", 0.0112, 0.7544, 0.8015], ["O", 0.6008, 0.0022, 0.8945], ["O", 0.5434, 0.7512, 0.9052], ["Ta", 0.8356, 0.6775, 0.8642], ["O", 0.2311, 0.9259, 0.6719], ["Ta", 0.0326, 0.5854, 0.561], ["O", 0.9528, 0.7739, 0.856], ["O", 0.7791, 0.2597, 0.9235], ["O", 0.7203, 0.0243, 0.6516], ["Ta", 0.1373, 0.5203, 0.7736], ["O", 0.2693, 0.723, 0.9152], ["O", 0.0897, 0.445, 0.5689], ["O", 0.6895, 0.6251, 0.7563], ["Ta", 0.314, 0.6986, 0.8007], ["O", 0.5292, 0.3155, 0.5404], ["O", 0.8672, 0.6251, 0.813], ["O", 0.4639, 0.128, 0.7797], ["O", 0.641, 0.3239, 0.7888], ["O", 0.4706, 0.7238, 0.7891], ["Ta", 0.6137, 0.6756, 0.8003], ["O", 0.2618, 0.0816, 0.8097], ["O", 0.4991, 0.1298, 0.6949], ["O", 0.6583, 0.8679, 0.9671], ["Ta", 0.4174, 0.3172, 0.9033], ["Ta", 0.3995, 0.3907, 0.5277], ["O", 0.4391, 0.7574, 0.5484], ["O", 0.6096, 0.6284, 0.9747], ["Zr", 0.5677, 0.5868, 0.9185], ["O", 0.1391, 0.0067, 0.739], ["O", 0.1876, 0.4984, 0.9493], ["O", 0.8477, 0.4397, 0.7653], ["Ta", 0.8662, 0.9578, 0.6575], ["O", 0.6323, 0.9041, 0.5823], ["O", 0.4638, 0.0205, 0.6269], ["O", 0.07, 0.698, 0.6406], ["O", 0.9284, 0.1021, 0.5194], ["Ta", 0.6432, 0.8648, 0.9132], ["Ta", 0.3488, 0.8921, 0.5349], ["O", 0.2889, 0.5621, 0.7718], ["Zr", 0.6679, 0.2686, 0.57], ["O", 0.4401, 0.3053, 0.8327]]}, "definitions": "The barrier for holes is the channel's valence edge less the insulator's, and that for electrons is the insulator's conduction edge less the channel's. By our own rule, the glass's valence edge passes over one filled level for every 20 anions, which in oxides usually puts it 0.2 to 0.7 eV under the highest, and with nitrogen can put it further. Its conduction edge passes over up to as many empty levels that are spread over fewer than ten atoms.", "run_times": ["r²SCAN and HSE06 on the channel's crystal in our DFT code (8 atoms): 52 s on 16 vCPUs (AMD EPYC).", "melt, quench and vibrations of the glass with PET-MAD, 6 runs (102 atoms): 1,715 to 2,335 s each on 4 vCPUs (AMD EPYC).", "r²SCAN relaxation of the glass in our DFT code, 6 runs (102 atoms): 155 to 706 s each on 16 vCPUs (AMD EPYC, Intel Xeon).", "levels of the glass in our DFT code, once with HSE06 and twice with dielectric-dependent PBE0, 6 runs (102 atoms): 249 to 494 s each on 16 vCPUs (AMD EPYC, Intel Xeon).", "melt and quench of the insulator on the channel with PET-MAD, 10 runs (253 atoms): 790 to 1,786 s each on 16 vCPUs (AMD EPYC, Intel Xeon).", "r²SCAN relaxation of the stack in our DFT code, 10 runs (253 atoms): 319 to 765 s each on 16 vCPUs (AMD EPYC, Intel Xeon)."]}